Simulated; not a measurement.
{"formula": "Bi2GaAlO6", "space_group": "P2_1/c", "property": "a calculation that gave no result", "of": {"calculation": "a search for hops in a learned potential", "settings": {"ion": "O", "by": "vacancy"}}, "method": {"name": "a search for hops in a learned potential, for the crystal as relaxed in r²SCAN", "program": "UPET 0.3.1, and the DFT code"}, "notes": ["The remaining notes are on the crystal's structure and ground state.", "With spin–orbit coupling a gap in r²SCAN is usually too narrow, so it needn't be nearer the real one than the gap without."], "structure": {"cell": {"a": 5.373, "b": 5.473, "c": 9.345, "beta": 125.06}, "sites": [["Bi", "4e", 0.2438, 0.0435, 0.7502], ["Ga", "2a", 0, 0, 0], ["Al", "2d", 0.5, 0, 0.5], ["O", "4e", 0.1768, 0.2065, 0.4625], ["O", "4e", 0.2575, 0.7152, 0.4619], ["O", "4e", 0.3297, 0.0191, 0.2547]], "relaxed_in": "r²SCAN", "starting_structure": "a calculated one from the Alexandria database"}, "ground_state": {"method": "r²SCAN", "program": "dft", "energy_above_hull_meV_per_atom": 80, "magnetic_order": "none"}, "notes_on_the_results": {"notes": ["No barrier is given for O by vacancies, since the search in the learned potential failed to reach the saddle of a hop that may decide the barrier, and a second search, in PET-OMat, gave no sound path either. So DFT had no sound path to calculate. The search ran in the learned potential PET-MAD, in a supercell of 80 atoms that repeats every 10.7 Å, with the crystal's lattice held. The vacancy and its saddles were then relaxed again in a cell of 320 atoms (15.3 Å), whose energies are given. The potential has no notion of charge. In PET-MAD the perfect supercell is slightly unstable: relaxed from small random shifts, its atoms end up to 0.19 Å from their sites, and its energy falls by 2.2 meV per atom, or 0.17 eV in all. The hops are those of the distorted supercell, with one of each kind standing for the rest. The vacancy is lowest at O3. It is 0.12 eV higher at O2 and 0.40 eV higher at O1. Energies are counted from the vacancy's lowest form. The vacancy's lowest hops are one from O2 to O1, of 2.73 Å, with its saddle at 0.93 eV; one from O2 to O1, of 3.25 Å along [101], at 2.30 eV in the smaller cell. A saddle that is given only for the smaller cell couldn't be followed into the larger. Of 24 candidate hops, 2 were followed to a saddle. As the potential relaxes them, without DFT, the hops that it followed to a saddle cross the crystal along [201] at 2.30 eV, which is at best an upper limit. That figure doesn't count as a value. Halfway along, and roughly relaxed by the potential in the smaller cell, 2 hops whose saddles weren't reached lie at 0.70 eV and 0.72 eV. The search broke down there, so that is no result. The search was then repeated with PET-OMat as the potential. As the potential relaxes them, without DFT, the hops that it followed to a saddle cross the crystal along c at 0.69 eV, which is at best an upper limit. That figure doesn't count as a value. Halfway along, and roughly relaxed by the potential in the smaller cell, 2 hops whose saddles weren't reached lie at 0.59 eV and 0.65 eV. The search broke down there, so that is no result. Every barrier, place, length and energy here, but the perfect crystal's, comes from structures that the learned potential relaxed and DFT didn't. Fixed settings of the search for hops, unless a run says otherwise: BFGS relaxes the defect's forms to 0.015 eV/Å or for 150 steps, whichever comes first. Each hop is first relaxed halfway along, in up to 5 of the roomiest ways past the atoms in between. Only hops that may bear on a barrier, and a few more, get a band, by one of those ways. Another way gets one only if its middle lies below that band's top, so a lower way can be missed. A band starts with 5 to 9 images between its ends, and has springs of 1 eV/Å² and the improved tangent. FIRE moves it to 0.3 eV/Å or for 25 steps, and then, with its top image climbing and looser limits for the others, to 0.04 eV/Å or for 80 steps. A band that passes a resting place is split there. A top image that hasn't settled is then moved on its own, by BFGS. A hop is given up if its ends relax to other places, if over 0.12 eV/Å is left on its top image, or if an atom jumps over 2.2 Å between images. In a larger cell BFGS relaxes each form and saddle to 0.01 eV/Å or for 110 steps, with a saddle kept from moving along its unstable mode, or along its band if none is found. It counts as lost there if its fastest atom's distance to one of its 4 nearest neighbours changes by over 0.3 Å. Any band still running 120 minutes into the search is stopped, and so is any relaxation at 180 minutes. Fixed settings of the denser bands in PET-MAD: up to 12 hops that still have no saddle, and may decide the easiest path or the barrier that was asked for, get such bands from two starts, and keep the lower. Those have 7 to 35 images between their ends, whatever number the run has set, and springs of 5 eV/Å². FIRE moves them whole for up to 250 steps, and only then do their top images climb, by BFGS. They are given up 220 minutes into the search, and in this potential the search's other two limits on time are 180 minutes longer than usual. Within one search, any second potential only recalculates the energies, with no atom moved, and its figures aren't given here.", "The remaining notes are on the crystal's structure and ground state.", "Without spin–orbit coupling, a wide gap in r²SCAN of an oxide of Bi is typically within about 10% of the measured edge of absorption."]}, "run_times": {"this_calculation": ["The learned potential PET-MAD, relaxations and nudged elastic bands for a vacancy's hops, then single points of the smaller cell in PET-OMat (79 atoms, at least 2 paths, minima and saddles relaxed again with 319 atoms): 67 min on 16 vCPUs (AMD EPYC).", "The learned potential PET-OMat, relaxations and nudged elastic bands for a vacancy's hops, then single points of the smaller cell in PET-MAD (79 atoms, at least 5 paths, minima and saddles relaxed again with 319 atoms): 18 min on 16 vCPUs (Intel Xeon).", "Together these used 23 vCPU-hours."]}}